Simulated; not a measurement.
{"formula": "WMo", "space_group": "Fd-3m", "property": "surface energy and work function", "of": {"face": "(1 1 1)", "termination": "Mo, with W at 0.91 Å beneath it as cut"}, "method": {"name": "r²SCAN on a slab", "program": "dft", "known_error": "In our r²SCAN tests, work functions were 0.2 eV too low on average and up to 0.7 (37 faces of 16 crystals), and five elements' mean surface energies within 21% of measurement; compounds' are untested."}, "notes": ["The surface stress is rough: in our test on one face of a metal, it went from 0.8 to 1.9 N/m with the mesh and the thickness.", "The cut breaks 46.3 W–Mo (2.74 to 3.16 Å), 17.3 Mo–Mo (2.74 Å) and 5.8 W–W (2.74 Å) bonds per nm², for the two new faces together.", "The slab is bare and stoichiometric. A learned potential (PET-OMat) chose its cut and starting positions, from which r²SCAN relaxed it. A reconstruction may have been missed, and no other thickness was tried.", "The values leave out spin–orbit coupling."], "structure": {"origin_choice": 2, "cell": {"a": 6.32}, "sites": [["W", "8a", 0.125, 0.125, 0.125], ["Mo", "8b", 0.375, 0.375, 0.375]], "relaxed_in": "r²SCAN", "starting_structure": "an ordered model of a disordered alloy, made by putting other elements into a structure from the Materials Project or the Crystallography Open Database and relaxing it with the learned potential PET-OMat", "slab": {"atoms": 16, "thickness_A": 14.6, "surface_cell": {"a": 4.47, "b": 4.47, "gamma": 120.0}}}, "values": {"surface_energy_J_per_m2": 3.42, "work_function_eV": 4.11, "tensile_surface_stress_averaged_over_directions_N_per_m": 1.8, "outer_atoms_move_out_from_slab_middle_A": {"Mo": -0.28}}, "ground_state": {"method": "r²SCAN", "program": "dft", "energy_above_hull_meV_per_atom": 7, "magnetic_order": "none"}, "notes_on_the_results": {"notes": ["The remaining notes are on the crystal's structure and ground state.", "The crystal lies 7 meV per atom above another structure of this formula, one from OQMD in space group Pm-3m."]}, "run_times": {"this_property": ["The learned potential PET-OMat, first guess at the structure, which DFT may not use (4 atoms): 9 s on 4 vCPUs (Intel Xeon).", "The learned potential PET-OMat, screening and relaxations of candidate slabs, 3 runs (at most 112 atoms): from 18 s (1 face) to 77 s (8 faces) on 16 vCPUs, summing to 2.0 min.", "r²SCAN relaxation in a fixed cell, 4 runs (cell with vacuum): from 8 s (16 atoms, 81 k-points, 7 steps) to 66 s (40 atoms, 36 k-points, 5 steps) on 16 vCPUs (AMD EPYC), summing to 2.0 min.", "r²SCAN single point, 4 runs (cell with vacuum): from 8 s (16 atoms, 169 k-points) to 59 s (40 atoms, 81 k-points) on 16 vCPUs (AMD EPYC), summing to 2.2 min.", "r²SCAN single point, 4 runs: from 17 s (4 atoms, 3,549 k-points) to 49 s (4 atoms, 3,393 k-points) on 4 vCPUs, summing to 2.2 min.", "Together these used 1.8 vCPU-hours.", "These runs were for 4 cuts of its faces together."]}}